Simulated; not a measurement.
{"formula": "BaMo0.75Zr0.25O3", "space_group": "P4/mmm", "property": "random alloy", "of": {"alloy": "BaMo1-xZrxO3", "x": 0.25}, "method": {"name": "r²SCAN+U (U = 2.7 eV on Mo) on a special quasirandom cell of 80 atoms, at 0 K and without the entropy of mixing; the gap is HSE06's without spin–orbit coupling, from that cell's highest filled level to its lowest empty one", "program": "Our DFT code, and icet 4.0 for the arrangement", "known_error": "In our one test on a magnet of a 4d or 5d metal HSE06's gap was about 2 eV wider than the measured one, and in 44 magnetic insulators of 3d metals it missed by 0.7 eV on average."}, "notes": ["The gap is that of one small arrangement, whose outermost levels may lie on a few atoms, so it can differ in a larger cell.", "In our tests two codes' mixing energies differed by up to 1.3 meV per atom, which here would be 0.03 eV in the interaction parameter.", "HSE06 can hold up the moments of an open d shell, and open a false gap in a compound that is really a metal, or make a real gap far too wide.", "r²SCAN+U can choose the wrong magnetic order for an end member, or give one to a crystal that really has none.", "The cell holds only 4 Zr atoms, so it is a rough stand-in for a random alloy.", "The distances are means over each shared site's 6 nearest atoms.", "The formation energy is relative to bcc Ba, Mo's fitted energy, ω-Zr (not its usual form) and O₂'s fitted energy.", "In r²SCAN+U, our DFT code puts Mo₂O₃, of which our lists have no measured sample, 0.2 eV per Mo below a mixture of Mo and MoO₂, with the metal at its fitted energy. VASP, whose U acts on other orbitals, puts it 0.1 eV above. So the energy of a reaction in which trivalent Mo changes its valence is unsure by a few tenths of an eV per Mo, which can bear on the energy above the hull. The U also works against Mo–Mo bonds, and removes the pairs of MoO₂'s measured structure."], "structure": {"cell": {"a": 4.141, "c": 4.061}, "sites": [["Ba", "1a", 0, 0, 0], [{"Mo": 0.75, "Zr": 0.25}, "1d", 0.5, 0.5, 0.5], ["O", "1c", 0.5, 0.5, 0], ["O", "2e", 0, 0.5, 0.5]], "relaxed_in": "r²SCAN+U", "starting_structure": "one between the relaxed BaMoO3 and BaZrO3, both begun in the structure of BaMoO3, which is a calculated one from the Materials Project"}, "values": {"band_gap_eV": 1.11, "mixing_energy_meV_per_atom": -13.0, "interaction_parameter_eV_per_shared_site": -0.347, "formation_energy_eV_per_atom": -2.901, "net_spin_moment_μB_per_atom": 0.0, "mean_sizes_of_spin_moments_in_atomic_spheres_μB": {"Mo": 1.05}, "density_g_per_cm3": 6.68, "volume_Å3_per_atom": 13.93, "volume_above_vegards_law_percent": 0.3, "mean_nearest_neighbour_distances_Å": {"Mo–O": 2.05, "Zr–O": 2.09}}, "ground_state": {"method": "r²SCAN+U", "program": "our DFT code", "energy_above_hull_meV_per_atom": 2}, "notes_on_the_results": {"notes": ["By a learned potential, BaMoO3 would distort in this structure and gain 3 meV per atom. Its energy and volume leave that out, while the alloy's cell was free to distort, so the mixing energy may be too low, and the departure from Vegard's law may be the distortion's.", "Among measured and predicted phases the hull is of BaMoO3 (P4/mmm) and BaZrO3 (Pm-3m), and lies 15 meV per atom below the end members in this structure, from which the mixing energy is taken.", "The cell's spins were started in the antiferromagnetic order that was found for BaMoO3, with its ions' orbitals filled as in the end members. No other start was tried, so a lower state may exist, and a real alloy's spins may be disordered. The mixing energy is taken from each end member's own lowest state, which for BaZrO3 has no moments.", "The structure is the supercell's average, in BaMoO3's symmetry, and the atoms lie up to 0.08 Å from its sites. A learned potential took the relaxation's first steps, and DFT finished it."]}, "run_times": {"this_property": ["Our DFT code, r²SCAN+U single point, 35 runs: from 4 s (5 atoms, 128 k-points, spin-polarised) to 21 s (10 atoms, 648 k-points, spin-polarised) on 4 vCPUs (AMD EPYC), summing to 4.9 min.", "Our DFT code, r²SCAN+U single point, 2 runs (20 atoms, 128 k-points, spin-polarised, light settings): 9 to 18 s each on 16 vCPUs (AMD EPYC).", "Our DFT code, r²SCAN+U search for the lowest filling of the orbitals, 4 runs (spin-polarised, light settings): from 3 s to 82 s (both of those: 10 atoms, 16 k-points) on 4 vCPUs (AMD EPYC), summing to 2.4 min.", "Our DFT code, r²SCAN+U relaxation, 2 runs (5 atoms, spin-polarised): 11 s (9×9×9 k-mesh, 5 steps) and 18 s (588 k-points, 7 steps) on 4 vCPUs (AMD EPYC).", "Our DFT code, r²SCAN+U relaxation, 5 runs (10 atoms, spin-polarised): from 11 s (300 k-points, 9 steps) to 19 s (648 k-points, 4 steps) on 16 vCPUs (AMD EPYC), summing to 74 s.", "Our DFT code, r²SCAN+U single point, 5 runs (10 atoms, spin-polarised, light settings): from 6 s (6×6×6 k-mesh) to 33 s (128 k-points) on 4 vCPUs (AMD EPYC), summing to 79 s.", "Our DFT code, r²SCAN+U relaxation (10 atoms, 300 k-points, spin-polarised, 7 steps): 52 s on 16 vCPUs (AMD EPYC).", "Our DFT code, r²SCAN+U single point with band energies (10 atoms, 648 k-points, bands at 165 k-points, spin-polarised): 13 s on 16 vCPUs (AMD EPYC).", "The learned potential PET-MAD, first guess at the structure, which DFT may not use (10 atoms): 11 s on 4 vCPUs (AMD EPYC).", "Our DFT code, r²SCAN single point, 3 runs: from 4 s (5 atoms, 500 k-points) to 6 s (10 atoms, 250 k-points) on 4 vCPUs (AMD EPYC), summing to 15 s.", "Our DFT code, r²SCAN relaxation (10 atoms, 72 k-points, 5 steps): 11 s on 4 vCPUs (Intel Xeon).", "Our DFT code, r²SCAN single point with band energies, 2 runs (5 atoms, 500 k-points): 4 s (bands at 4 k-points) and 5 s (bands at 49 k-points) on 4 vCPUs (AMD EPYC).", "The learned potential PET-OMat, relaxations of the shaken end members, with the choice of their supercell (80 atoms): 34 s on 4 vCPUs (AMD EPYC).", "icet and the learned potential PET-OMat, search for a special quasirandom structure, and its relaxation to start DFT from (80 atoms): 34 s on 4 vCPUs (AMD EPYC).", "Our DFT code, r²SCAN+U relaxation (80 atoms, 60 k-points, spin-polarised, 6 steps): 17 min on 16 vCPUs (Intel Xeon).", "Our DFT code, r²SCAN+U single point (80 atoms, 108 k-points, spin-polarised): 11 min on 16 vCPUs (AMD EPYC).", "Our DFT code, r²SCAN+U single point with band energies, 2 runs (80 atoms, 108 k-points, spin-polarised): 14 min (bands at 30 k-points) and 14 min (bands at 120 k-points) on 16 vCPUs (AMD EPYC).", "Our DFT code, HSE06 single point with band energies, 2 runs (80 atoms, 4 k-points, bands at 1 k-point, spin-polarised): 3.3 to 5.0 min each on 32 vCPUs (Intel Xeon).", "Our DFT code, PBEsol+U single point, 2 runs (80 atoms, 4 k-points, spin-polarised): 13 to 19 s each on 16 vCPUs (AMD EPYC).", "Our DFT code, PBEsol+U search for the lowest filling of the orbitals (80 atoms, 4 k-points, spin-polarised, light settings): 5.9 min on 16 vCPUs (AMD EPYC).", "Together these used 23 vCPU-hours.", "Its runs, timed or not, include those on its pure end members."]}}